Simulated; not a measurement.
{"formula": "Nb3WTe7Se", "space_group": "R3m", "property": "plasma frequency and Fermi velocity", "method": {"name": "r²SCAN+rVV10", "program": "The DFT code and BoltzTraP2 26.3.1", "known_error": "In our tests on 28 metals, its plasma frequencies missed the measured ones by 13% in the median and were mostly too high, most of all in the magnets Fe and FeSn, at 1.7 and 2.6 times the measured."}, "notes": ["BoltzTraP2 interpolated the bands from 540 irreducible k-points. The sums over the Fermi surface are at 300 K, without spin–orbit coupling. The plasma frequency is Drude's, unscreened. All electrons are taken to have one mean free path λ, which isn't calculated. Correlations that make electrons heavier are left out.", "These are the figures of the magnetic order that is given, and can change much with that order.", "The remaining notes are on the crystal's structure and ground state.", "r²SCAN+rVV10 can give a metal moments that are too large, or that the real one lacks, and can choose the wrong order."], "caution": "Some of these results are doubtful; see the notes after them.", "values": {"plasma_frequency_eV": 1.53, "rms_fermi_velocity_1e5_m_per_s": 2.74, "resistivity_times_mean_free_path_1e-16_ohm_m2": 61.1, "lowest_plasma_frequency_eV": 0.13, "highest_plasma_frequency_eV": 1.87, "resistivity_times_mean_free_path_along_best_axis_1e-16_ohm_m2": 40.9, "resistivity_times_mean_free_path_along_worst_axis_1e-16_ohm_m2": null, "spin_polarisation_of_current_percent": -20}, "structure": {"cell": {"a": 3.623, "c": 83.566}, "sites": [["Nb", "3a", 0, 0, 0], ["Nb", "3a", 0, 0, 0.2486], ["Nb", "3a", 0, 0, 0.4974], ["W", "3a", 0, 0, 0.7457], ["Te", "3a", 0, 0, 0.1418], ["Te", "3a", 0, 0, 0.1861], ["Te", "3a", 0, 0, 0.4337], ["Te", "3a", 0, 0, 0.6445], ["Te", "3a", 0, 0, 0.6888], ["Te", "3a", 0, 0, 0.893], ["Te", "3a", 0, 0, 0.9374], ["Se", "3a", 0, 0, 0.3939]], "relaxed_in": "r²SCAN+rVV10", "starting_structure": "a calculated one, made by putting other elements into a structure from the Materials Project or the Crystallography Open Database and relaxing it with the learned potential PET-OMat"}, "ground_state": {"method": "r²SCAN+rVV10", "program": "dft", "energy_above_hull_meV_per_atom": 45, "magnetic_order": "ferrimagnetic", "kind_of_order_is_decided_in_this_method": false}, "notes_on_the_results": {"notes": ["The plasma frequency is 1.87 eV in the ab plane and 0.13 along c, with a root mean square of 1.53.", "The resistivity times λ is 40.9 × 10⁻¹⁶ Ω m² in the ab plane and 6400 along c, with a harmonic mean of 61.1. A product of over 999 isn't given as a value, since it is only rough, and the k-mesh's noise can make it far too low.", "The mean plasma frequency is 0.97 eV for the majority spin and 1.19 eV for the minority spin, which add in squares. In these sums the two spins have 0.14 and 0.17 states per eV and atom, with root-mean-square velocities of 2.57 and 2.88 × 10⁵ m/s. With one relaxation time, the current's spin polarisation is 20%, in favour of the minority spin.", "A plasma frequency under 0.2 eV may be mostly the k-mesh's noise.", "The remaining notes are on the crystal's structure and ground state.", "The magnetic order is undecided, since the lowest states are too close to rank with confidence."]}, "run_times": {"this_property": ["r²SCAN+rVV10 single point with band energies, 7 runs (12 atoms, 512 k-points, spin-polarised): from 43 s (bands at 80 k-points) to 3.0 min (bands at 320 k-points) on 16 vCPUs, summing to 15 min.", "BoltzTraP2, band interpolation and Boltzmann transport, 4 runs (12 atoms): from 2 s (13 bands, 33 irreducible k-points) to 4 s (14 bands, 540 irreducible k-points) on 4 vCPUs (Intel Xeon), summing to 12 s.", "Together these used 4.1 vCPU-hours."]}}